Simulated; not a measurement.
{"formula": "La3RhAg2In3", "space_group": "P-62m", "property": "orbital make-up of the electronic states", "method": {"name": "r²SCAN, with Löwdin's projections of the states", "program": "our DFT code", "known_error": "In our tests on 61 crystals, our DFT code and VASP agreed within 0.05 eV on a centre and 1 point on a share nine times in ten, but another choice of orbitals often changes a share by 10 to 60% of itself, and typically moves a centre by 0.1 eV, or by 0.3 for an early metal's d and 0.7 for a metal's p."}, "notes": ["Our DFT code projects the states on free atoms' orbitals, made orthogonal by Löwdin's method, and our own script averages over energy, so counts and shares are approximate.", "A shell's centre is the mean energy of the middle 80% of its filled states, over all its element's atoms, and its marks are the means around their 10% and 90% points. Its count includes its share of the bonds, so a formally empty shell has one too.", "Energies are from the Fermi level, and states are counted down to −12 eV, or −17 for La 5d, In 5s and In 5p. A shell may have gaps between its marks, so its centre is a mean and needn't be a level. Weight in a distant band can pull a mark far out, and the centre too.", "Densities of states are of both spins, and are converged to about 5%, except beside narrow peaks and in dips. Those at the Fermi level are averaged over about 0.1 eV, so beside a steep edge they take in its tail.", "The rest of the states lies in shells that aren't named, such as most elements' outer s, or in no orbital, as between the atoms. Most metals' empty p shells aren't projected on, so their neighbours' counts and shares take in part of that weight.", "The d shell of La is wide enough to take in part of the neighbours' states, so its weight in the filled states and at the Fermi level can be too high.", "The f shell of La is empty in the free atom, so its count is mixed in from other states, and its weight in the filled states and at the Fermi level depends much on the projection.", "These states are calculated without spin–orbit coupling, which would split In 5p."], "values": {"filled_shells": {"La 5d": {"electrons_per_atom": 2.2, "centre_eV": -1.99, "lower_mark_eV": -5.6, "upper_mark_eV": -0.2}, "La 4f": {"electrons_per_atom": 0.2, "centre_eV": -1.38, "lower_mark_eV": -4.6, "upper_mark_eV": -0.1}, "Rh 4d": {"electrons_per_atom": 8.3, "centre_eV": -2.14, "lower_mark_eV": -3.2, "upper_mark_eV": -1.1}, "Ag 4d": {"electrons_per_atom": 9.7, "centre_eV": -5.34, "lower_mark_eV": -5.7, "upper_mark_eV": -4.9}, "In 5s": {"electrons_per_atom": 1.2, "centre_eV": -5.61, "lower_mark_eV": -7.5, "upper_mark_eV": -2.1}, "In 5p": {"electrons_per_atom": 2.2, "centre_eV": -2.14, "lower_mark_eV": -5.4, "upper_mark_eV": -0.3}}, "states_at_the_fermi_level_per_eV_per_atom": 0.83, "mean_states_per_eV_per_atom_in_ranges_from_the_fermi_level": {"−1.5 to 0 eV": 0.63, "−0.3 to 0 eV": 0.76, "0 to 0.3 eV": 1.03, "0 to 1.5 eV": 0.67}, "shares_at_the_fermi_level_percent": {"La 5d": 45, "In 5p": 29, "Rh 4d": 9, "La 4f": 5, "Ag 4d": 2, "In 5s": 1, "the rest": 9}, "states_at_the_fermi_level_per_eV_per_atom_of_its_element": {"La 5d": 1.12, "La 4f": 0.12, "Rh 4d": 0.69, "Ag 4d": 0.058, "In 5s": 0.028, "In 5p": 0.72}}, "structure": {"cell": {"a": 7.632, "c": 4.484}, "sites": [["La", "3f", 0.3986, 0, 0], ["Rh", "1a", 0, 0, 0], ["Ag", "2d", "1/3", "2/3", 0.5], ["In", "3g", 0.765, 0, 0.5]], "relaxed_in": "r²SCAN", "starting_structure": "a calculated one from the Open Quantum Materials Database"}, "ground_state": {"method": "r²SCAN", "program": "our DFT code", "energy_above_hull_meV_per_atom": 39, "magnetic_order": "none"}, "notes_on_the_results": {"notes": ["Within 1.5 eV of the Fermi level the density of states, per eV and atom and averaged over about 0.1 eV, is highest (1.14) at +0.25 eV. It stays above half of that from −0.72 to +0.47 eV. Within 1.5 eV of the Fermi level it is lowest (0.25) at +0.85 eV."]}, "run_times": {"this_property": ["Our DFT code, r²SCAN single point with density of states (9 atoms, 288 k-points, 1,500-point k-mesh for the density of states): 28 s on 16 vCPUs (AMD EPYC)."]}}